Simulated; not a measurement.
{"formula": "YMgAgCd", "space_group": "F-43m", "property": "Bader charges", "method": {"name": "r²SCAN, with Bader's analysis of the density", "program": "our DFT code", "known_error": "In our tests on over 100 crystals, our DFT code's and VASP's mean charges of an element differed by 0.01 e in the median, and by about 0.3 e at most, in perchlorates, where our DFT code's match a calculation with all the electrons."}, "notes": ["A Bader charge is not an oxidation state: in a salt it's usually smaller, and in an alloy it also counts how the atoms share the space.", "Our own script averages the atoms' charges, and gives any maximum of the density on a bond between two like atoms of a non-metal or metalloid to those atoms.", "Electrons between the atoms, as in an electride, count as an atom's unless the density has a maximum there."], "values": {"mean_charges_e": {"Y": 1.56, "Mg": 1.47, "Ag": -1.58, "Cd": -1.45}, "mean_basin_volumes_Å3": {"Y": 16.7, "Mg": 7.4, "Ag": 31.4, "Cd": 32.3}}, "structure": {"cell": {"a": 7.058}, "sites": [["Y", "4a", 0, 0, 0], ["Mg", "4b", 0.5, 0.5, 0.5], ["Ag", "4c", 0.25, 0.25, 0.25], ["Cd", "4d", 0.75, 0.75, 0.75]], "relaxed_in": "r²SCAN", "starting_structure": "a calculated one from the Alexandria database"}, "ground_state": {"method": "r²SCAN", "program": "our DFT code", "energy_above_hull_meV_per_atom": 0, "magnetic_order": "none"}, "run_times": {"this_property": ["Our DFT code, r²SCAN single point with Bader charges (4 atoms, 13×13×13 k-mesh): 19 s on 4 vCPUs (Intel Xeon)."]}}